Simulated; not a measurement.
{"formula": "CaCO3", "space_group": "Pnma", "property": "point defect", "of": {"defect": "Y on Ca's site"}, "method": {"name": "r²SCAN supercell at one k-point, searched from several starting structures in PBEsol, corrected for its size, and set against HSE06's band edges", "program": "VASP 6.6.1, with our DFT code for the band edges and the permittivity, and pydefect 0.10.1 for the correction"}, "notes": ["Charges from +1 to −3 were calculated, in a supercell of 80 atoms whose images lie 9.9 Å apart. There, at one mean-value k-point, away from Γ, VASP relaxed 21 defect structures with PBEsol, and then, with r²SCAN, the best at each charge that the defect held. A relaxation stops, often at its first step in the second functional, once it is predicted to gain under 4 meV more in the first or 8 meV in the second, and that gain is counted. One that runs out of steps may have up to 50 meV left. The size correction (after Kumagai and Oba) uses a static permittivity of 6.9 to 12.1 by axis.", "The remaining notes are on the crystal's structure and ground state.", "The gap in r²SCAN is typically 20 to 30% too narrow, by our tests."], "caution": "Some of these results are doubtful; see the notes after them.", "values": {"host_band_gap_eV": 6.22, "stable_charges": [1, -1], "further_charges_may_be_stable": true, "transition_levels": [{"charges": "+1/-1", "above_valence_band_eV": 4.34, "below_conduction_band_eV": 1.87}], "formation_energy_with_fermi_level_at_valence_band_top_eV": {"+1": -2.82, "0": 2.31, "-1": 5.87}, "formation_energy_with_fermi_level_in_mid_gap_eV": 0.29, "growth_for_these_energies": {"favours_the_defect": "most", "chemical_potentials_from_elements_at_0_K_eV": {"Y": -6.52, "Ca": -5.16}, "in_equilibrium_with": ["elemental C", "solid Y₂O₂(CO₃) (structure by analogy)", "solid Y₂(CO₃)₃ (structure by analogy)"]}}, "structure": {"cell": {"a": 5.694, "b": 4.956, "c": 7.945}, "sites": [["Ca", "4c", 0.2404, 0.25, 0.0848], ["C", "4c", 0.0866, 0.25, 0.7377], ["O", "4c", 0.0972, 0.25, 0.5769], ["O", "8d", 0.0884, 0.0258, 0.8195]], "relaxed_in": "r²SCAN", "starting_structure": "a measured one from the Crystallography Open Database"}, "ground_state": {"method": "r²SCAN", "program": "our DFT code", "energy_above_hull_meV_per_atom": 0, "magnetic_order": "none"}, "notes_on_the_results": {"notes": ["Aligned by the mean electrostatic potential, HSE06's valence-band top lies 0.87 eV below r²SCAN's, and its conduction-band bottom 0.48 eV above r²SCAN's, whose gap is 4.86 eV with the supercell's settings. Unless it is said below, a deep level stays put while those edges move, so its depth changes by that edge's shift.", "The level (+1/−1) takes more than one electron at once (negative U), and there the charge 0 lies 0.79 eV higher.", "At a charge of +1, it has 9 O at 2.32 to 2.56 Å and 3 C at 2.85 to 2.89 Å, where Ca had 9 O at 2.40 to 2.65 Å and 3 C at 2.89 to 2.93 Å. At a charge of −1, it has 9 O at 2.28 to 2.64 Å and 3 C at 2.82 to 2.99 Å, where Ca had 9 O at 2.40 to 2.65 Å and 3 C at 2.89 to 2.93 Å. At a charge of −3, it has 9 O at 2.21 to 2.68 Å and 3 C at 2.75 to 3.04 Å, where Ca had 9 O at 2.40 to 2.65 Å and 3 C at 2.89 to 2.93 Å.", "At a charge of −3, but for the move of the conduction-band bottom to HSE06's, electrons are bound hardly more deeply than in the perfect crystal, if at all, and may lie on the host. So that charge isn't counted. Whether a charge more negative than −1 is stable isn't known, since that turns on an energy that this method can't give.", "These numbers aren't settled, and are only for information. With the Fermi level at the valence-band top, the formation energy came out at 11.55 eV at a charge of −2 and 15.48 eV at −3. Counted from the valence-band top, the runs put the level (−1/−3) at 4.81 eV.", "O₂ is taken as no richer than at 1000 K and 1 bar, and all else is at 0 K. With the Fermi level less than 2.82 eV above the valence-band top, or less than 0.35 eV below the conduction-band bottom, its energy is below zero, so it would form until it had pushed the Fermi level back.", "This Y has its usual valence at a charge of +1, so at −1 and −3 the last electrons may be trapped on the host's atoms beside it. Only the nearest neighbours are listed, so longer bonds may be left out. Where Y has a partly filled d shell, its levels are less sure, since r²SCAN misplaces such a shell. HSE06 often makes so wide a gap too narrow, by a few tenths of an eV or, in the widest, by over 2 eV, so levels may lie further from one edge or both than is given, and one just inside the true gap may be missed. The edges' error also passes into the formation energies of charged states, and of those with a shallow or localised carrier."], "on_the_method": {"known_error": "Twenty donors' levels were 0.15 eV from measured ones on average, but the seven deeper than 0.1 eV were 0.4 off and the worst 1.4; formation energies were 0.5 eV off for Schottky and Frenkel pairs, nearly all in halides, and a like calculation of neutral oxygen vacancies was 0.8 eV off."}}, "run_times": {"this_property": ["Our DFT code, r²SCAN single point (20 atoms, 54 k-points): 15 s on 4 vCPUs (Intel Xeon).", "Our DFT code, HSE06 single point with band energies (20 atoms, 24 k-points, bands at 1 k-point): 47 s on 16 vCPUs (Intel Xeon).", "Our DFT code, r²SCAN single point with band energies (20 atoms, 90 k-points, bands at 4 k-points): 27 s on 4 vCPUs (Intel Xeon).", "Our DFT code, r²SCAN DFPT Γ-point phonons, permittivity and Born charges with their ground state (20 atoms, 54 k-points, further k-points of its own for the field's response): 48 s on 16 vCPUs (Intel Xeon).", "pydefect, finite-size charge corrections, 23 runs: 2 to 3 s each on 4 vCPUs, summing to 50 s.", "Its runs, timed or not, include those on the perfect crystal, and any on an element, but not those behind its hull of competing phases."]}}